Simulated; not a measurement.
{"formula": "Ba(O2)2", "space_group": "C2/c", "property": "lattice thermal conductivity", "of": {"temperature_K": 300}, "method": {"name": "harmonic phonons by finite displacements in r²SCAN", "program": "Our DFT code for the forces and phonopy 4.13 for the interpolation, with our own scripts for the force constants and sums", "known_error": "In our tests of r²SCAN, 11 of 136 crystals with a measured structure had an imaginary mode, and in 7 crystals whose lowest mode was at 20i to 73i cm⁻¹, VASP's lay within 9 cm⁻¹ of it."}, "notes": ["The electrons are smeared by 0.15 eV, which weakens any anomaly that comes from the Fermi surface.", "The k-points can move a metal's low modes far: in our tests a denser mesh raised one by half in one metal, and made a large imaginary one real in another.", "The spectrum is that of this magnetic state, and weak moments that the real metal lacks could hide an instability.", "Wavevectors q are in the reciprocal axes of the conventional cell.", "The remaining notes are on the crystal's structure and ground state.", "r²SCAN can give a metal moments that are too large, or that the real one lacks, and can choose the wrong order."], "caution": "Some of these results are doubtful; see the notes after them.", "structure": {"cell": {"a": 5.113, "b": 8.391, "c": 6.74, "beta": 91.89}, "sites": [["Ba", "4e", 0, 0.149, 0.25], ["O", "8f", 0.0636, 0.1685, 0.6617], ["O", "8f", 0.0909, 0.4586, 0.0419]], "relaxed_in": "r²SCAN", "starting_structure": "a calculated one from the Alexandria database"}, "values": {"conductivity_W_per_m_K": null}, "ground_state": {"method": "r²SCAN", "program": "our DFT code", "energy_above_hull_meV_per_atom": 58, "magnetic_order": "ferromagnetic", "kind_of_order_is_decided_in_this_method": false}, "notes_on_the_results": {"notes": ["No conductivity was calculated, since the Boltzmann equation needs every phonon to be real.", "The imaginary modes weren't calculated again with more k-points, although too few can make one where the bands are steep.", "There are imaginary modes at 2 of the 6 wavevectors that were calculated. The lowest calculated mode is 58i cm⁻¹ at q = (1/2, 1/2, 1/2). It has 58% of its kinetic energy on Ba and 42% on O. O moves furthest. So in r²SCAN the crystal would distort at 0 K, but that functional can invent such a mode in a magnetic metal. In our test it gave a stable ferromagnet (hcp Co) a mode of about 250i cm⁻¹ in two codes, where PBEsol has a real one at 266 cm⁻¹. The interpolation between the waves goes down to 150i cm⁻¹, which may be its own error.", "The remaining notes are on the crystal's structure and ground state.", "The magnetic order is undecided, since the lowest states are too close to rank with confidence.", "The crystal's O₂ or O₃ groups have unpaired electrons, which r²SCAN spreads into a band. The superoxides of K, Rb and Cs are really insulators (Kováčik et al., 2012, arXiv:1206.1423), and this crystal may well be one too."]}, "run_times": {"this_property": ["Our DFT code, r²SCAN single point, 73 runs (spin-polarised): from 25 s (10 atoms, 480 k-points) to 4.3 min (20 atoms, 240 k-points) on 16 vCPUs, summing to 1.9 h.", "phonopy, phonon spectrum and thermal properties from given force constants (10 atoms): 2 s on 4 vCPUs (Intel Xeon).", "phonopy, phonon density of states from given force constants (10 atoms): 1 s on 4 vCPUs (Intel Xeon).", "Together these used 30 vCPU-hours."]}}